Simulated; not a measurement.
{"formula": "Cu2CdGeSe4", "space_group": "I-42m", "property": "point defect", "of": {"defect": "Cd on Cu's site"}, "method": {"name": "r²SCAN supercell at one k-point, searched from several starting structures in PBEsol, corrected for its size, and set against HSE06's band edges", "program": "VASP 6.6.1, with our DFT code for the band edges and the permittivity, and pydefect 0.10.1 for the correction", "known_error": "This sort of defect wasn't checked systematically, but donors' levels deeper than 0.1 eV were 0.4 eV from measured ones on average, and anion vacancies' 0.6 eV; formation energies were 0.5 eV off for Schottky and Frenkel pairs, nearly all in halides, and a like calculation of neutral oxygen vacancies was 0.8 eV off."}, "notes": ["The remaining notes are on the crystal's structure and ground state.", "r²SCAN puts Cu's and Ag's filled d levels too high, so such a compound's gap is typically 0.6 to 1.1 eV too narrow, and can close."], "caution": "Some of these results are doubtful; see the notes after them.", "structure": {"cell": {"a": 5.773, "c": 11.081}, "sites": [["Cu", "4d", 0, 0.5, 0.25], ["Cd", "2a", 0, 0, 0], ["Ge", "2b", 0, 0, 0.5], ["Se", "8i", 0.2307, 0.2307, 0.3648]], "relaxed_in": "r²SCAN", "starting_structure": "a calculated one from the Materials Project"}, "values": {"host_band_gap_eV": 0.85, "stable_charges": [1, 0], "further_charges_may_be_stable": true, "transition_levels": [{"charges": "+1/0", "above_valence_band_eV": 0.84, "below_conduction_band_eV": 0.01, "kind": "shallow donor"}], "formation_energy_with_fermi_level_at_valence_band_top_eV": {"+1": -0.11, "0": 0.73}, "formation_energy_with_fermi_level_in_mid_gap_eV": 0.31, "growth_for_these_energies": {"favours_the_defect": "most", "chemical_potentials_from_elements_at_0_K_eV": {"Cd": -1.05, "Cu": -0.2}, "in_equilibrium_with": ["elemental Ge", "solid CdSe from the Materials Project", "solid GeSe₂ from the Materials Project", "solid Cu₅Ge₂Se₇ (structure by analogy)"]}}, "ground_state": {"method": "r²SCAN", "program": "our DFT code", "energy_above_hull_meV_per_atom": 3, "magnetic_order": "none"}, "notes_on_the_results": {"notes": ["Charges from +1 to −1 were calculated, in a supercell of 48 atoms whose images lie 10.7 Å apart. There, at one mean-value k-point, away from Γ, VASP relaxed ten defect structures with PBEsol, and then, with r²SCAN, the best at each charge that the defect held. A relaxation stops, often at its first step in the second functional, once it is predicted to gain under 4 meV more in the first or 8 meV in the second, and that gain is counted. One that runs out of steps may have up to 50 meV left. The size correction (after Kumagai and Oba) uses a static permittivity of 13.2 to 13.5 by axis, from our DFT code's perturbation theory with r²SCAN. That functional gives this crystal a direct gap of only 0.16 eV, so the permittivity is a rough one, from a coarse k-mesh that avoids the points of high symmetry.", "Aligned by the mean electrostatic potential, HSE06's valence-band top lies 0.52 eV below r²SCAN's, and its conduction-band bottom 0.16 eV above r²SCAN's, whose gap is 0.16 eV with the supercell's settings. Unless it is said below, a deep level stays put while those edges move, so its depth changes by that edge's shift.", "The level (+1/0) is shallow: no deeper state of its electron was found by a search that began in PBEsol, and a hydrogen-like model with a calculated band mass of 0.082 free-electron masses binds it by under 0.01 eV.", "At a charge of +1, it has 4 Se at 2.62 Å, where Cu had 4 Se at 2.41 Å.", "These energies put the crystal 3 meV per atom above its competing phases of other formulas, which is within the functional's error, so it is taken as level with them, which narrows the chemical potentials' range or fixes them.", "At a charge of −1 the extra electrons spread widely from each of the search's usual starting structures that settled in PBEsol, whose conduction band lies too low. So four distorted starting structures were relaxed again at a k-point where that band lies 0.20 eV higher. None gave a settled structure with those electrons localised in the gap. A DX centre isn't ruled out.", "With the Fermi level less than 0.11 eV above the valence-band top its energy is below zero, so it would form until it had pushed the Fermi level back.", "With so narrow a gap in r²SCAN the bands are far from parabolic, so the band mass is rough, and so is a shallow level's depth. Only the nearest neighbours are listed, so longer bonds may be left out.", "The remaining notes are on the crystal's structure and ground state.", "An estimate puts this formula's other structure higher. It rests on a stored DFT result in our DFT code's r²SCAN+rVV10, shifted by a fit to the scale of our DFT code's r²SCAN. Only the shift depends on a structure that a learned potential relaxed."]}, "run_times": {"this_property": ["Our DFT code, r²SCAN single point (8 atoms, 75 k-points): 8 s on 4 vCPUs (AMD EPYC).", "Our DFT code, HSE06 single point with band energies, 2 runs (8 atoms, 75 k-points): 41 s (bands at 1 k-point) and 57 s (bands at 3 k-points) on 16 vCPUs (AMD EPYC).", "Our DFT code, HSE06 single point (8 atoms, 75 k-points): 34 s on 16 vCPUs (AMD EPYC).", "Our DFT code, r²SCAN single point with band energies (8 atoms, 5×5×5 k-mesh, bands at 4 k-points): 15 s on 4 vCPUs (AMD EPYC).", "Our DFT code, r²SCAN DFPT permittivity and Born charges with their ground state (8 atoms, 75 k-points): 18 min on 4 vCPUs (AMD EPYC).", "Our DFT code, r²SCAN DFPT Γ-point phonons with their ground state (8 atoms, 75 k-points): 13 min on 16 vCPUs (AMD EPYC).", "pydefect, finite-size charge corrections, 9 runs: 2 to 3 s each on 4 vCPUs, summing to 20 s.", "Its runs, timed or not, include those on the perfect crystal, and any on an element, but not those behind its hull of competing phases."]}}